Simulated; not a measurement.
{"formula": "Nb14FePt", "space_group": "P4/mmm", "property": "plasma frequency and Fermi velocity", "method": {"name": "r²SCAN", "program": "The DFT code and BoltzTraP2 26.3.1", "known_error": "In our tests on 28 metals, its plasma frequencies missed the measured ones by 13% in the median and were mostly too high, most of all in the magnets Fe and FeSn, at 1.7 and 2.6 times the measured."}, "notes": ["BoltzTraP2 interpolated the bands from 484 irreducible k-points. The sums over the Fermi surface are at 300 K, without spin–orbit coupling. The plasma frequency is Drude's, unscreened. All electrons are taken to have one mean free path λ, which isn't calculated. Correlations that make electrons heavier are left out.", "These are the figures of the magnetic order that is given, and can change much with that order.", "The remaining notes are on the crystal's structure and ground state.", "r²SCAN puts the magnetic metals Cr, Fe and Co too low in energy beside many of their compounds, so one that has been made can seem unstable, most of all where that element is among its competing phases.", "r²SCAN can give a metal moments that are too large, or that the real one lacks, and can choose the wrong order."], "structure": {"cell": {"a": 6.514, "c": 6.541}, "sites": [["Nb", "1a", 0, 0, 0], ["Nb", "1c", 0.5, 0.5, 0], ["Nb", "2e", 0, 0.5, 0.5], ["Nb", "2f", 0, 0.5, 0], ["Nb", "8r", 0.2471, 0.2471, 0.2525], ["Fe", "1b", 0, 0, 0.5], ["Pt", "1d", 0.5, 0.5, 0.5]], "relaxed_in": "r²SCAN", "starting_structure": "a calculated one from the Alexandria database"}, "values": {"plasma_frequency_eV": 5.73, "rms_fermi_velocity_1e5_m_per_s": 5.51, "resistivity_times_mean_free_path_1e-16_ohm_m2": 8.81, "lowest_plasma_frequency_eV": 5.69, "highest_plasma_frequency_eV": 5.75, "resistivity_times_mean_free_path_along_best_axis_1e-16_ohm_m2": 8.69, "resistivity_times_mean_free_path_along_worst_axis_1e-16_ohm_m2": 9.04, "spin_polarisation_of_current_percent": -14}, "ground_state": {"method": "r²SCAN", "program": "dft", "energy_above_hull_meV_per_atom": 29, "magnetic_order": "ferromagnetic"}, "notes_on_the_results": {"notes": ["The plasma frequency is 5.75 eV in the ab plane and 5.69 along c, with a root mean square of 5.73.", "The resistivity times λ is 8.69 × 10⁻¹⁶ Ω m² in the ab plane and 9.04 along c, with a harmonic mean of 8.81.", "The mean plasma frequency is 3.76 eV for the majority spin and 4.32 eV for the minority spin, which add in squares. In these sums the two spins have 0.32 and 0.40 states per eV and atom, with root-mean-square velocities of 5.43 and 5.56 × 10⁵ m/s. With one relaxation time, the current's spin polarisation is 14%, in favour of the minority spin."]}, "run_times": {"this_property": ["r²SCAN single point with band energies, 8 runs (16 atoms, 768 k-points, spin-polarised): from 41 s (bands at 36 k-points) to 91 s (bands at 320 k-points) on 16 vCPUs (AMD EPYC), summing to 8.7 min.", "BoltzTraP2, band interpolation and Boltzmann transport, 4 runs (16 atoms): from 12 s (30 bands, 196 irreducible k-points) to 16 s (30 bands, 484 irreducible k-points) on 4 vCPUs (AMD EPYC), summing to 55 s.", "Together these used 2.4 vCPU-hours."]}}